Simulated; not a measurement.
{"formula": "ZrNi4Ag", "space_group": "F-43m", "property": "magnetic ground state among collinear orders", "method": {"name": "r²SCAN", "program": "dft", "known_error": "On metals of V to Ni other than oxides and halides in our tests, it told rightly whether a magnet has a net moment or is an antiferromagnet in 82 of 96, made strong magnets' net moments 14% too large on average, and gave moments to 13 of 22 that have no magnetic order. Its competing phases and elements may have used any of our builds. Put on one zero, their energies agreed within 0.13 meV per atom in nine of ten, but about one magnetic run in fifty ended in another state."}, "caution": "Some of these results are doubtful; see the notes after them.", "structure": {"cell": {"a": 6.781}, "sites": [["Zr", "4a", 0, 0, 0], ["Ni", "16e", 0.6243, 0.6243, 0.6243], ["Ag", "4c", 0.25, 0.25, 0.25]], "relaxed_in": "r²SCAN", "starting_structure": "a calculated one, made by putting other elements into a structure from the Materials Project or the Crystallography Open Database and relaxing it with the learned potential PET-OMat"}, "values": {"magnetic_order": "none", "kind_of_order_is_decided_in_this_method": false, "net_moment_μB_per_formula_unit": 0.0, "list_of_orders": [{"order": "parallel spins (0.2 μB on Ni)", "energy_meV_per_magnetic_atom": 0}, {"order": "no moments", "energy_meV_per_magnetic_atom": 5.6}]}, "ground_state": {"method": "r²SCAN", "program": "dft", "energy_above_hull_meV_per_atom": 0}, "notes_on_the_results": {"notes": ["By their coarse meshes of k-points, the list's energies can be several meV off.", "The magnetic order is undecided, since the lowest states are too close to rank with confidence. One of them has a net moment of 0.5 μB per formula unit, and the values are for another.", "This is the lowest state found from seven collinear starts. The list's distances and energies, per Ni, are from rougher runs with fewer k-points, on the structure relaxed from parallel spins. With the full k-points, and relaxed only where that promised a gain, this state lies 1.2 meV per Ni below parallel spins. Relaxing this order promised next to no gain, so its structure is the one to which the parallel start relaxed."]}}